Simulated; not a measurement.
{"formula": "YAlSe3", "space_group": "Pm", "property": "Raman spectrum", "method": {"name": "harmonic modes at Γ, from force constants by displacements in r²SCAN+rVV10, and Born charges and Raman tensors by perturbation theory in r²SCAN, with Placzek's formula for a powder's areas at 532 nm and 300 K, off resonance", "program": "The DFT code, with our own scripts for the modes, their symmetries and their areas", "known_error": "In our tests on 40 insulators, half of 110 measured Raman lines were met within 1.4%, and nine in ten within 7%; the line of largest area was the one that is measured strongest in 8 of 10 crystals (whose spectra we took from memory), and no efficiency was set against a measured one."}, "notes": ["Strongest means of largest area. Widths aren't calculated, and a narrow line may stand taller.", "Only a few kinds of bond are examined in naming a mode's motion, so it may also stretch others.", "The remaining notes are on the crystal's structure and ground state.", "The gap in r²SCAN+rVV10 is typically 20 to 30% too narrow, by our tests."], "caution": "Some of these results are doubtful; see the notes after them.", "values": {"lines_allowed_by_symmetry": 27, "strongest_line_cm-1": 195, "strongest_line_percent_of_area": 16, "strongest_line_efficiency_1e-9_per_cm_per_sr": 250, "total_efficiency_1e-9_per_cm_per_sr": 1600, "lines": [{"frequency_cm-1": 33, "symmetry": "A′", "area_percent_of_strongest": null, "kinetic_energy_and_motion": "Se 73%, Y 22%"}, {"frequency_cm-1": 50, "symmetry": "A′", "area_percent_of_strongest": null, "kinetic_energy_and_motion": "Se 61%, Y 29%"}, {"frequency_cm-1": 61, "symmetry": "A″", "area_percent_of_strongest": 29, "kinetic_energy_and_motion": "Se 65%, Y 25%"}, {"frequency_cm-1": 68, "symmetry": "A′", "area_percent_of_strongest": 44, "kinetic_energy_and_motion": "Se 76%, Y 17%"}, {"frequency_cm-1": 85, "symmetry": "A′", "area_percent_of_strongest": 10, "kinetic_energy_and_motion": "Se 75%, Y 18%"}, {"frequency_cm-1": 92, "symmetry": "A″", "area_percent_of_strongest": "<1", "kinetic_energy_and_motion": "Se 65%, Y 20%, Al 15%"}, {"frequency_cm-1": 94, "symmetry": "A″", "area_percent_of_strongest": 9, "kinetic_energy_and_motion": "Se 78%"}, {"frequency_cm-1": 110, "symmetry": "A″", "area_percent_of_strongest": 22, "kinetic_energy_and_motion": "Se 91%"}, {"frequency_cm-1": 117, "symmetry": "A′", "area_percent_of_strongest": 21, "kinetic_energy_and_motion": "Se 90%"}, {"frequency_cm-1": 129, "symmetry": "A′", "area_percent_of_strongest": 74, "kinetic_energy_and_motion": "Se 88%"}, {"frequency_cm-1": 140, "symmetry": "A″", "area_percent_of_strongest": 4, "kinetic_energy_and_motion": "Se 97%"}, {"frequency_cm-1": 143, "symmetry": "A′", "area_percent_of_strongest": 10, "kinetic_energy_and_motion": "Se 67%, Y 29%"}, {"frequency_cm-1": 151, "symmetry": "A′", "area_percent_of_strongest": 63, "kinetic_energy_and_motion": "Se 55%, Y 42%"}, {"frequency_cm-1": 163, "symmetry": "A″", "area_percent_of_strongest": 2, "kinetic_energy_and_motion": "Y 54%, Se 46%"}, {"frequency_cm-1": 170, "symmetry": "A″", "area_percent_of_strongest": 11, "kinetic_energy_and_motion": "Y 56%, Se 44%"}, {"frequency_cm-1": 172, "symmetry": "A′", "area_percent_of_strongest": 48, "kinetic_energy_and_motion": "Se 76%, Y 20%"}, {"frequency_cm-1": 183, "symmetry": "A′", "area_percent_of_strongest": 11, "kinetic_energy_and_motion": "Se 68%, Y 32%"}, {"frequency_cm-1": 195, "symmetry": "A′", "area_percent_of_strongest": 100, "kinetic_energy_and_motion": "Se 96%"}, {"frequency_cm-1": 197, "symmetry": "A′", "area_percent_of_strongest": 63, "kinetic_energy_and_motion": "Se 62%, Y 36%"}, {"frequency_cm-1": 209, "symmetry": "A′", "area_percent_of_strongest": 43, "kinetic_energy_and_motion": "Se 75%, Y 23%"}, {"frequency_cm-1": 226, "symmetry": "A′", "area_percent_of_strongest": 40, "kinetic_energy_and_motion": "Y 59%, Se 38%"}, {"frequency_cm-1": 311, "symmetry": "A″", "area_percent_of_strongest": 1, "kinetic_energy_and_motion": "Al 78%, Se 22%; stretches Al–Se"}, {"frequency_cm-1": 317, "symmetry": "A″", "area_percent_of_strongest": "<1", "kinetic_energy_and_motion": "Al 76%, Se 24%; stretches Al–Se"}, {"frequency_cm-1": 349, "symmetry": "A′", "area_percent_of_strongest": 3, "kinetic_energy_and_motion": "Al 78%, Se 19%; stretches Al–Se"}, {"frequency_cm-1": 366, "symmetry": "A′", "area_percent_of_strongest": 14, "kinetic_energy_and_motion": "Al 80%, Se 17%; stretches Al–Se"}, {"frequency_cm-1": 387, "symmetry": "A′", "area_percent_of_strongest": 11, "kinetic_energy_and_motion": "Al 85%; stretches Al–Se"}, {"frequency_cm-1": 419, "symmetry": "A′", "area_percent_of_strongest": 9, "kinetic_energy_and_motion": "Al 82%, Se 17%; stretches Al–Se"}], "optical_modes_by_where_symmetry_allows_them": {"Raman and infrared": "18A′ + 9A″"}, "mean_electronic_permittivity": 5.5}, "structure": {"cell": {"a": 7.256, "b": 3.887, "c": 10.224, "beta": 105.87}, "sites": [["Y", "1a", 0, 0, 0], ["Y", "1a", 0.0009, 0, 0.3758], ["Al", "1b", 0.2121, 0.5, 0.6527], ["Al", "1b", 0.5685, 0.5, 0.0159], ["Se", "1a", 0.3619, 0, 0.5849], ["Se", "1a", 0.6326, 0, 0.1611], ["Se", "1b", 0.127, 0.5, 0.2147], ["Se", "1b", 0.2325, 0.5, 0.8936], ["Se", "1b", 0.7407, 0.5, 0.8547], ["Se", "1b", 0.8812, 0.5, 0.5307]], "relaxed_in": "r²SCAN+rVV10", "starting_structure": "a calculated one from the Alexandria database"}, "ground_state": {"method": "r²SCAN+rVV10", "program": "dft", "energy_above_hull_meV_per_atom": 25, "magnetic_order": "none"}, "notes_on_the_results": {"notes": ["Its lines under 50 cm⁻¹ aren't counted among the strongest, in the shares or in the efficiencies. They lie close to the laser's own line, and their areas go nearly as the inverse square of an unsure frequency. As calculated, and in percent of the strongest line above 50 cm⁻¹, those areas are 83 at 33 and 82 at 50 cm⁻¹.", "The line at 129 cm⁻¹ is 74% as strong as the strongest, so the calculation's error could make them change places.", "A spectrum might not resolve the strongest and the line at 197.1 cm⁻¹. As one line, they would have an efficiency of 401 × 10⁻⁹ per cm and steradian, but only vibrations that symmetry makes equal count as one line here.", "In the vibration at 195 cm⁻¹, with the largest move of an atom taken as 0.1 Å, the first-order changes of length include −0.02 to +0.08 Å for Al–Se (2.32 to 2.43 Å long, and changing most at 2.43) and −0.08 to +0.06 Å for Y–Se (2.79 to 2.97 Å long, and changing most at 2.97).", "For the three strongest lines above 50 cm⁻¹, the sites with at least 15% of the kinetic energy are: Se4 (37%), Se1 (30%) and Se6 (21%) in the A′ line at 195 cm⁻¹; Se3 (31%) and Se5 (22%) in the A′ line at 129 cm⁻¹; Y1 (27%) and Se3 (25%) in the A′ line at 197 cm⁻¹. An element's sites are numbered in the structure's order.", "With a least direct gap of only 2.05 eV in r²SCAN+rVV10, the Raman strengths are rough, and in our test a gap of 1.2 eV gave ZnO the wrong strongest line. They grow fast as a gap narrows, so any error in the gap shows in them, and a laser of 2.33 eV that is near the real gap, or above it, gives other strengths, by resonance.", "Polar modes are given at their transverse frequencies, with only the Raman area that is scattered within about 15 cm⁻¹ of those. Their longitudinal and oblique waves scatter at other frequencies, up to 426 cm⁻¹, and are left out of the lines, the total and the shares.", "A separate calculation of its harmonic spectrum, by frozen waves, found no imaginary mode at its own wavevectors."]}, "run_times": {"this_property": ["r²SCAN+rVV10 finite-difference Γ-point phonons with their ground state (10 atoms, 60 k-points): 9 s on one H100 GPU.", "r²SCAN DFPT permittivity and Born charges with their ground state (10 atoms, 60 k-points, further k-points of its own for the field's response): 5 s on one H100 GPU.", "r²SCAN DFPT Raman tensors and χ⁽²⁾ with their ground state (10 atoms, 72 k-points, 180-point k-mesh for the density and further k-points of its own for the field's response): 6.5 min on 16 vCPUs (AMD EPYC).", "Together these used 1.7 vCPU-hours and 14 s of an H100."]}}